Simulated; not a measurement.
{"formula": "Cu2ZnSiS4", "space_group": "Pc", "property": "point defect", "of": {"defect": "F on S's site", "site": ["S", "2a", 0.6209, 0.1424, 0.9947]}, "method": {"name": "r²SCAN supercell at one k-point, searched from several starting structures in PBEsol, corrected for its size, and set against HSE06's band edges", "program": "VASP 6.6.1, with our DFT code for the band edges and the permittivity, and pydefect 0.10.1 for the correction", "known_error": "Twenty donors' levels were 0.15 eV from measured ones on average, but the seven deeper than 0.1 eV were 0.4 off and the worst 1.4; formation energies were 0.5 eV off for Schottky and Frenkel pairs, nearly all in halides, and a like calculation of neutral oxygen vacancies was 0.8 eV off."}, "notes": ["F₂ is taken as no richer than at 1000 K and 1 bar, and all else is at 0 K.", "The remaining notes are on the crystal's structure and ground state.", "r²SCAN puts Cu's and Ag's filled d levels too high, so such a compound's gap is typically 0.6 to 1.1 eV too narrow, and can close."], "caution": "Some of these results are doubtful; see the notes after them.", "structure": {"cell": {"a": 6.112, "b": 6.368, "c": 9.575, "beta": 129.64}, "sites": [["Cu", "2a", 0, 0.1542, 0], ["Cu", "2a", 0.2458, 0.329, 0.7508], ["Zn", "2a", 0.747, 0.3254, 0.2467], ["Si", "2a", 0.5033, 0.1732, 0.499], ["S", "2a", 0.1566, 0.175, 0.5034], ["S", "2a", 0.3762, 0.3297, 0.2586], ["S", "2a", 0.6209, 0.1424, 0.9947], ["S", "2a", 0.8625, 0.3263, 0.7397]], "relaxed_in": "r²SCAN", "starting_structure": "a calculated one from the Materials Project"}, "values": {"host_band_gap_eV": 3.05, "stable_charges": [1, -1], "transition_levels": [{"charges": "+1/-1", "above_valence_band_eV": 1.93, "below_conduction_band_eV": 1.13}], "formation_energy_with_fermi_level_at_valence_band_top_eV": {"+1": 0.35, "0": 2.92, "-1": 4.2, "-2": 7.64, "-3": 10.67}, "formation_energy_with_fermi_level_in_mid_gap_eV": 1.88, "growth_for_these_energies": {"favours_the_defect": "most", "chemical_potentials_from_elements_at_0_K_eV": {"F": -4.12, "S": -1.02}, "in_equilibrium_with": ["elemental Cu", "solid Cu₄Si from our own calculations", "solid ZnS from the Materials Project", "solid SiF₄ from the Materials Project"]}}, "ground_state": {"method": "r²SCAN", "program": "our DFT code", "energy_above_hull_meV_per_atom": 0, "magnetic_order": "none"}, "notes_on_the_results": {"notes": ["Charges from +1 to −3 were calculated, in a supercell of 64 atoms whose images lie 11.5 Å apart. There, at one mean-value k-point, away from Γ, VASP relaxed 19 defect structures with PBEsol, and then, with r²SCAN, the best at each charge that the defect held. A relaxation stops, often at its first step in the second functional, once it is predicted to gain under 4 meV more in the first or 8 meV in the second, and that gain is counted. One that runs out of steps may have up to 50 meV left. The size correction (after Kumagai and Oba) uses a static permittivity of 8.5 to 9.0 by axis. Of three sites it is on the one that is lowest at a charge of +1, by 0.04 and 0.21 eV in PBEsol. Its other charges were started only there, and on another site its levels may differ. Of the four sites that S has, only three were calculated.", "Aligned by the mean electrostatic potential, HSE06's valence-band top lies 0.75 eV below r²SCAN's, and its conduction-band bottom 0.15 eV above r²SCAN's, whose gap is 2.15 eV with the supercell's settings. Unless it is said below, a deep level stays put while those edges move, so its depth changes by that edge's shift.", "The level (+1/−1) takes more than one electron at once (negative U), and there the charge 0 lies 0.64 eV higher.", "At a charge of +1, it has 1 Si at 1.62 Å, where S had 1 Si at 2.14 Å, 2 Cu at 2.29 Å and 1 Zn at 2.32 Å (of which 2 Cu are now 3.23 to 3.27 Å away and 1 Zn is now 2.99 Å away), and lies 0.6 Å off the site. At a charge of −1, it has 1 Zn at 1.98 Å and 2 Cu at 2.13 to 2.23 Å, where S had 1 Si at 2.14 Å, 2 Cu at 2.29 Å and 1 Zn at 2.32 Å (of which 1 Si is now 3.12 Å away), and lies 1.1 Å off the site, and one Zn atom has moved 0.9 Å towards the defect's site.", "At a charge of −3 it or the atoms near it can rearrange, but the best such structure that was found misses being stable by 0.36 eV where it comes nearest: it has 1 Zn at 1.98 Å and 2 Cu at 2.06 to 2.27 Å, where S had 1 Si at 2.14 Å, 2 Cu at 2.29 Å and 1 Zn at 2.32 Å (of which 1 Si is now 3.29 Å away), and lies 1.3 Å off the site, and one Zn atom has moved 1.3 Å towards the defect's site.", "These further numbers aren't settled. At a charge of 0 the search for a trapped electron found one that is bound by 0.23 eV, but only 23% of it lies on its leading atom. The distortion that traps the electron costs 0.71 eV, so that its light would peak at 2.11 eV.", "The size correction reaches 1.9 eV, so the energy at a charge of −3 is less sure. Only the nearest neighbours are listed, so longer bonds may be left out. HSE06 often makes so wide a gap too narrow, by a few tenths of an eV or, in the widest, by over 2 eV, so levels may lie further from one edge or both than is given, and one just inside the true gap may be missed. The edges' error also passes into the formation energies of charged states, and of those with a shallow or localised carrier."]}, "run_times": {"this_property": ["Our DFT code, r²SCAN single point (16 atoms, 36 k-points): 18 s on 4 vCPUs (Intel Xeon Platinum 8488C).", "Our DFT code, HSE06 single point with band energies (16 atoms, 36 k-points, bands at 3 k-points): 1.7 min on 16 vCPUs (AMD EPYC).", "Our DFT code, r²SCAN single point with band energies (16 atoms, 64 k-points, bands at 4 k-points): 24 s on 4 vCPUs (AMD EPYC).", "Our DFT code, r²SCAN DFPT Γ-point phonons, permittivity and Born charges with their ground state (16 atoms, 54 k-points, further k-points of its own for the field's response): 7.7 min on 4 vCPUs (Intel Xeon Platinum 8259CL).", "pydefect, finite-size charge corrections, 23 runs: 2 to 3 s each on 4 vCPUs (AMD EPYC), summing to 47 s.", "Its runs, timed or not, include those on the perfect crystal, and any on an element, but not those behind its hull of competing phases."]}}